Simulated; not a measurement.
{"formula": "Cu5Au", "space_group": "P4/mmm", "property": "plasma frequency and Fermi velocity", "method": {"name": "r²SCAN", "program": "The DFT code and BoltzTraP2 26.3.1", "known_error": "In our tests on 28 metals, its plasma frequencies missed the measured ones by 13% in the median and were mostly too high, most of all in the magnets Fe and FeSn, at 1.7 and 2.6 times the measured."}, "notes": ["BoltzTraP2 interpolated the bands from 266 irreducible k-points. The sums over the Fermi surface are at 300 K, without spin–orbit coupling. The plasma frequency is Drude's, unscreened. All electrons are taken to have one mean free path λ, which isn't calculated. Correlations that make electrons heavier are left out."], "caution": "The crystal's structure or ground state is in some doubt; see the notes after the results.", "structure": {"cell": {"a": 2.704, "c": 10.299}, "sites": [["Cu", "1a", 0, 0, 0], ["Cu", "2g", 0, 0, 0.3107], ["Cu", "2h", 0.5, 0.5, 0.1546], ["Au", "1d", 0.5, 0.5, 0.5]], "relaxed_in": "r²SCAN", "starting_structure": "a calculated one from the Alexandria database"}, "values": {"plasma_frequency_eV": 8.04, "rms_fermi_velocity_1e5_m_per_s": 10.5, "resistivity_times_mean_free_path_1e-16_ohm_m2": 8.37, "lowest_plasma_frequency_eV": 7.8, "highest_plasma_frequency_eV": 8.49, "resistivity_times_mean_free_path_along_best_axis_1e-16_ohm_m2": 8.24, "resistivity_times_mean_free_path_along_worst_axis_1e-16_ohm_m2": 8.44}, "ground_state": {"method": "r²SCAN", "program": "dft", "energy_above_hull_meV_per_atom": 40, "magnetic_order": "none"}, "notes_on_the_results": {"notes": ["The plasma frequency is 7.80 eV in the ab plane and 8.49 along c, with a root mean square of 8.04. On their own k-mesh, these sums have 0.28 states per eV and atom at the Fermi level.", "The resistivity times λ is 8.44 × 10⁻¹⁶ Ω m² in the ab plane and 8.24 along c, with a harmonic mean of 8.37.", "The remaining notes are on the crystal's structure and ground state.", "Another structure of this formula, one from Alexandria in space group Cmmm, lies 31 meV per atom below the crystal."]}, "run_times": {"this_property": ["r²SCAN single point with band energies, 3 runs (6 atoms, 600 k-points): from 19 s (bands at 110 k-points) to 39 s (bands at 320 k-points) on 4 vCPUs (Intel Xeon), summing to 86 s.", "BoltzTraP2, band interpolation and Boltzmann transport, 2 runs (6 atoms, 6 bands): 13 s (266 irreducible k-points) and 15 s (110 irreducible k-points) on 4 vCPUs (AMD EPYC).", "Together these used 7.6 vCPU-minutes."]}}